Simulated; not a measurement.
{"formula": "C6H5Cl3KNO5Ru", "space_group": "P-1", "property": "effective masses", "method": {"name": "r²SCAN+rVV10 without spin–orbit coupling or phonons, as the bare bands' conductivity masses, averaged over each edge's carriers at 300 K", "program": "The DFT code and BoltzTraP2 26.3.1"}, "notes": ["A carrier's mass is the harmonic mean over directions.", "The distance to the next band is the least at one k-point, among the states within 0.1 eV of the edge.", "A density-of-states mass gives the effective density of states at 300 K, and can lie under the conductivity mass where a band isn't parabolic.", "Values are capped at 50 mₑ. A heavier mass is only rough, and the interpolation's noise can make it far too light.", "Coordinates of k are in the reciprocal axes of the conventional cell.", "The remaining notes are on the crystal's structure and ground state.", "The gap in r²SCAN+rVV10 is typically 20 to 30% too narrow, by our tests."], "caution": "Some of these results are doubtful; see the notes after them.", "values": {"electron_mass_mₑ": "over 50", "electron_masses_by_direction_mₑ": {"at 15° from a": 44, "at 20° from c": "over 50", "normal to the ac plane": "over 50"}, "electron_mass_within_layers_mₑ": "over 50", "electron_density_of_states_mass_mₑ": 23, "effective_density_of_conduction_states_at_300_K_per_cm3": 2.7e+21, "conduction_bottom_at": "zone-boundary point k = (0, 0.5, 0.5)", "distance_to_the_next_conduction_band_eV": 0.0, "hole_mass_mₑ": 19, "hole_masses_by_direction_mₑ": {"at 22° from [11−1]": 9.8, "at 6° from [011]": 37, "at 14° from [1−11]": 38}, "hole_mass_within_layers_mₑ": 16, "hole_density_of_states_mass_mₑ": 11, "effective_density_of_valence_states_at_300_K_per_cm3": 9.3e+20, "valence_top_at": "zone-boundary point k = (0.5, 0, 0)", "distance_to_the_next_valence_band_eV": 0.0}, "structure": {"cell": {"a": 6.54, "b": 9.567, "c": 10.748, "alpha": 71.52, "beta": 85.38, "gamma": 73.79}, "sites": [["K", "2i", 0.2029, 0.1098, 0.0125], ["Ru", "2i", 0.3242, 0.6721, 0.1906], ["C", "2i", 0.0063, 0.8575, 0.3026], ["C", "2i", 0.0162, 0.2933, 0.4693], ["C", "2i", 0.0781, 0.7172, 0.4066], ["C", "2i", 0.1365, 0.0224, 0.6695], ["C", "2i", 0.1622, 0.1685, 0.4512], ["C", "2i", 0.2753, 0.1604, 0.3256], ["O", "2i", 0.0833, 0.861, 0.1838], ["O", "2i", 0.1335, 0.2177, 0.2174], ["O", "2i", 0.2178, 0.0357, 0.5481], ["O", "2i", 0.2216, 0.6081, 0.3811], ["O", "2i", 0.3368, 0.6042, 0.7592], ["N", "2i", 0.4709, 0.4925, 0.7869], ["H", "2i", 0.0247, 0.6009, 0.6111], ["H", "2i", 0.109, 0.3287, 0.1841], ["H", "2i", 0.1964, 0.9099, 0.7384], ["H", "2i", 0.3555, 0.0408, 0.3356], ["H", "2i", 0.3976, 0.2228, 0.3092], ["Cl", "2i", 0.069, 0.568, 0.1293], ["Cl", "2i", 0.3841, 0.7886, 0.9666], ["Cl", "2i", 0.4625, 0.1969, 0.7464]], "relaxed_in": "r²SCAN+rVV10", "starting_structure": "a measured one from the Crystallography Open Database"}, "ground_state": {"method": "r²SCAN+rVV10", "program": "dft", "energy_above_hull_meV_per_atom": 276, "magnetic_order": "none"}, "notes_on_the_results": {"notes": ["Electrons, whose edge lies at the zone-boundary point k = (0, 0.5, 0.5): 44.3 mₑ at 15° from a, 100 at 20° from c and 320 normal to the ac plane, with a harmonic mean of 84. Within the layers the mass runs from 44.3 mₑ at 15° from a to 100 at 13° from [10−1], with a harmonic mean of 61, or 47.0 with the heavier counted as 50. Their density-of-states mass, with all bands and valleys, is 22.9 mₑ. At the edge's own wavevector, the next band lies 0.05 eV higher. Among the states within 0.1 eV of the edge, that vertical distance falls to zero.", "The interpolation failed our checks on a uniform k-mesh of 96 points, so these masses are from one of 270, with any finer points near the band edges."], "on_the_method": {"known_error": "We have no test on bands as narrow as its electrons' and holes', whose masses depend strongly on the functional, and whose real carriers often hop as small polarons."}}, "run_times": {"this_property": ["r²SCAN+rVV10 single point with band energies, 9 runs (44 atoms, 24 k-points): from 13 s (bands at 1 k-point) to 85 s (bands at 552 k-points) on 16 vCPUs (AMD EPYC), summing to 8.1 min.", "BoltzTraP2, band interpolation and Boltzmann transport, 2 runs (44 atoms, 9 bands): 3 s (238 irreducible k-points) and 4 s (648 irreducible k-points) on 4 vCPUs (Intel Xeon).", "Together these used 2.2 vCPU-hours."]}}